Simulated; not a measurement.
{"formula": "NbGe2", "space_group": "P6_222", "property": "electron–phonon coupling and superconductivity", "method": {"name": "Harmonic phonons and their coupling to the electrons by linear response in r²SCAN, without spin–orbit coupling, and then the isotropic Eliashberg equations, with an assumed μ* of 0.13, the conventional value (arXiv:cond-mat/9604124), which we take at the phonons' root mean square energy", "program": "dft", "known_error": "In our tests on 39 superconductors it gave 0.3 to 5.5 times the measured transition temperature, and typically 1.3 times, on 20 its λ was typically 1.5 times the value inferred from experiment, and a few metals that hardly superconduct, or don't, got transitions of up to 12 K."}, "notes": ["The mesh of phonons stands for a supercell 14 Å wide. The electrons' smearing of 0.4 eV, with which the phonons were calculated, can hide a weak charge-density wave. For the sums over the Fermi surface, the phonons and their coupling were interpolated onto a much denser mesh.", "Our own script gets the gap at 0 K, which is Δ and not 2Δ, from the isotropic transition by Mitrović's fit, the coherence length from that gap, and the penetration depth from λ and the plasma energy, as means over directions for a crystal without defects."], "caution": "Some of these results are doubtful; see the notes after them.", "structure": {"cell": {"a": 4.979, "c": 6.776}, "sites": [["Nb", "3c", 0.5, 0, 0], ["Ge", "6i", 0.1633, 0.3266, 0]], "relaxed_in": "r²SCAN", "starting_structure": "a calculated one from the Materials Project"}, "values": {"electron_phonon_coupling_lambda": 0.7, "lambda_by_the_element_that_moves": {"Nb": 0.24, "Ge": 0.46}, "three_lowest_branches_share_of_lambda_percent": 14, "most_strongly_coupled_share_of_the_zone_that_gives_half_of_lambda_percent": 44, "superconducting_temperature_K": 5.8, "superconducting_temperature_at_other_mu_star_K": {"0.10": 7.9, "0.16": 4.1}, "superconducting_temperature_anisotropic_K": 5.8, "superconducting_temperature_by_mcmillans_formula_K": 6.1, "superconducting_temperature_by_allen_and_dynes_formula_K": 6.3, "superconducting_gap_meV": 0.91, "gap_spread_percent": 22, "london_penetration_depth_nm": 74, "coherence_length_nm": 49, "sommerfeld_coefficient_with_phonon_enhancement_mJ_per_K2_per_mol_of_formula_units": 6.8, "states_of_both_spins_at_fermi_level_per_eV_per_atom": 0.57, "plasma_energy_eV": 3.5, "root_mean_square_fermi_speed_1e6_m_per_s": 0.36, "coupling_weighted_logarithmic_mean_phonon_energy_meV": 20, "coupling_weighted_root_mean_square_phonon_energy_meV": 22, "lambda_times_mean_square_phonon_energy_meV2": 320, "phonon_energy_below_which_half_of_lambda_lies_meV": 21, "highest_phonon_energy_meV": 34}, "measured": ["The measured resistivity is 29 μΩ cm, along c, at 300 K, by electrical transport measurement, on a single crystal (Sato et al., arXiv:2311.11341, 2023).", "The measured resistivity is 54 μΩ cm, in the basal plane, at 300 K, by electrical transport measurement, on a single crystal (Sato et al., arXiv:2311.11341, 2023).", "The measured electron–phonon coupling is 0.51, by McMillan's formula from the critical temperature, from the heat capacity, on a single crystal (Lv et al., arXiv:2008.10841, 2020).", "The measured superconducting critical temperature is about 2 K, by heat capacity, on a single crystal (Lv et al., arXiv:2008.10841, 2020).", "The measured Sommerfeld coefficient is 7.35 mJ/K² per mole of formula units, by heat capacity, on a single crystal (Lv et al., arXiv:2008.10841, 2020).", "A measured resistivity includes scattering by defects, and in a magnet by spins.", "The coupling isn't measured directly. It is fitted to a tunnelling spectrum, or worked out from the critical temperature with an assumed Coulomb repulsion.", "A measured coefficient includes the enhancement of the electrons' mass by phonons and by spin fluctuations.", "Measured: Sommerfeld coefficient 2.45 mJ/(K² mol of atoms) (by heat capacity, on a single crystal).", "Measured: electron–phonon coupling constant 0.51 (single crystal, by McMillan's formula, inverted McMillan equation)."], "ground_state": {"method": "r²SCAN", "program": "dft", "energy_above_hull_meV_per_atom": 0, "magnetic_order": "none"}, "notes_on_the_results": {"notes": ["The density of states is averaged over much less than 0.1 eV, and a mean over that range differs from it.", "The anisotropic transition temperature is from equations that let the gap vary over the Fermi surface, and follow the density of states away from the Fermi level. At a quarter of that temperature, the middle 90% of the states at the Fermi level have gaps of 0.80 to 1.00 meV, a spread of 22% of their mean.", "With an eighth of the points on the mesh for the Fermi surface, λ comes out 2% lower, and the transition 0.3 K lower. The full mesh's density of states is within 3% of the converged one. The phonons' own mesh wasn't refined. At q = (0.5, 0, 0) and q = (0.5, 0, 0.5) in the reciprocal axes of the cell that is given, where a distortion would double the primitive cell, the phonons are merely interpolated, so an instability there could be missed.", "The Fermi level lies on a narrow peak, where the density of states is 54% above its mean over about 0.2 eV either way. The smeared phonons don't feel that peak, and scattering would wash it out, so λ may be too high."]}, "run_times": {"this_property": ["r²SCAN single point, 2 runs (9 atoms): 7 s (100 k-points) and 18 s (800 k-points) on 4 vCPUs (AMD EPYC).", "r²SCAN relaxation (9 atoms, 384 k-points, 4 steps): 18 s on 4 vCPUs (AMD EPYC).", "r²SCAN DFPT electron–phonon coupling with its ground state, Boltzmann resistivity and Eliashberg equations (9 atoms, 144 k-points, 18-point q-mesh, 3,888-point fine k- and q-mesh): 58 min on 60 vCPUs (Intel Xeon).", "Together these used 58 vCPU-hours."]}}